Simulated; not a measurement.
{"formula": "Na2AgYCl6", "space_group": "R3", "property": "electric field gradients and quadrupole couplings", "method": {"name": "r²SCAN+rVV10", "program": "dft", "known_error": "In our tests on 74 crystals, 83 quadrupole couplings of various elements lay typically 10% from the measured ones, and within 25% four times in five, though small ones can be far off."}, "notes": ["The gradients are for atoms at rest. Vzz is the tensor's principal value of largest size. A coupling is the size of eQVzz/h, for the isotope's tabulated quadrupole moment Q (Stone, IAEA, INDC(NDS)-0833, 2021). A site's number counts its element's sites in the structure's order.", "The remaining notes are on the crystal's structure and ground state.", "r²SCAN+rVV10 puts Cu's and Ag's filled d levels too high, so such a compound's gap is typically 1 to 2 eV too narrow, and can close."], "structure": {"cell": {"a": 6.863, "c": 18.383}, "sites": [["Na", "3a", 0, 0, 0], ["Na", "3a", 0, 0, 0.4916], ["Ag", "3a", 0, 0, 0.2015], ["Y", "3a", 0, 0, 0.6909], ["Cl", "9b", 0.0337, 0.3417, 0.765], ["Cl", "9b", 0.0345, 0.6706, 0.266]], "relaxed_in": "r²SCAN+rVV10", "starting_structure": "a calculated one from the Alexandria database"}, "values": {"sites": {"Na1": {"Vzz_1e21_V_per_m2": 0.145, "asymmetry": 0.0, "isotope": "23Na", "quadrupole_coupling_size_MHz": 0.364, "highest_NQR_line_MHz": 0.182}, "Na2": {"Vzz_1e21_V_per_m2": 0.27, "asymmetry": 0.0, "isotope": "23Na", "quadrupole_coupling_size_MHz": 0.683, "highest_NQR_line_MHz": 0.341}, "Ag": {"Vzz_1e21_V_per_m2": 1.59, "asymmetry": 0.0}, "Y": {"Vzz_1e21_V_per_m2": 0.2, "asymmetry": 0.0}, "Cl1": {"Vzz_1e21_V_per_m2": 4.21, "asymmetry": 0.57, "Vzz_axis": "at 13° to its shortest bond (to Y)", "isotope": "35Cl", "quadrupole_coupling_size_MHz": 8.31, "highest_NQR_line_MHz": 4.37}, "Cl2": {"Vzz_1e21_V_per_m2": 5.36, "asymmetry": 0.39, "Vzz_axis": "at 20° to its shortest bond (to Ag)", "isotope": "35Cl", "quadrupole_coupling_size_MHz": 10.6, "highest_NQR_line_MHz": 5.43}}}, "ground_state": {"method": "r²SCAN+rVV10", "program": "dft", "energy_above_hull_meV_per_atom": 13, "magnetic_order": "none"}, "notes_on_the_results": {"notes": ["By Löwdin's projections, Cl1's p orbital along the axis of Vzz holds 1.81 electrons, and the two across it 1.89 each on average; Cl2's p orbital along the axis of Vzz holds 1.81 electrons, and the two across it 1.90 each on average. These counts move charge from anions to cations, so they compare only between sites with like neighbours, and to about 0.03 electron. In our tests an imbalance of under 0.2 electron followed the gradient poorly."]}, "run_times": {"this_property": ["r²SCAN+rVV10 single point with electric field gradients (10 atoms, 196 k-points): 36 s on 4 vCPUs (Intel Xeon).", "r²SCAN+rVV10 single point (10 atoms, 196 k-points): 45 s on 4 vCPUs (Intel Xeon).", "Together these used 5.4 vCPU-minutes."]}}